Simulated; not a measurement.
{"formula": "BaIn2Al", "space_group": "Cmcm", "property": "orbital make-up of the electronic states", "method": {"name": "r²SCAN, with Löwdin's projections of the states", "program": "our DFT code", "known_error": "In our tests on 61 crystals, our DFT code and VASP agreed within 0.05 eV on a centre and 1 point on a share nine times in ten, but another choice of orbitals often changes a share by 10 to 60% of itself, and typically moves a centre by 0.1 eV, or by 0.3 for an early metal's d and 0.7 for a metal's p."}, "notes": ["Our DFT code projects the states on free atoms' orbitals, made orthogonal by Löwdin's method, and our own script averages over energy, so counts and shares are approximate.", "A shell's centre is the mean energy of the middle 80% of its filled states, over all its element's atoms, and its marks are the means around their 10% and 90% points. Its count includes its share of the bonds, so a formally empty shell has one too.", "Energies are from the Fermi level, and states are counted down to −17 eV. A shell may have gaps between its marks, so its centre is a mean and needn't be a level. Weight in a distant band can pull a mark far out, and the centre too.", "Densities of states are of both spins, and are converged to about 5%, except beside narrow peaks and in dips. Those at the Fermi level are averaged over about 0.1 eV, so beside a steep edge they take in its tail.", "The rest of the states lies in shells that aren't named, such as most elements' outer s, or in no orbital, as between the atoms. Most metals' empty p shells aren't projected on, so their neighbours' counts and shares take in part of that weight.", "The empty d shell of Ba is projected on for the shares, and not for the counts.", "The d shell of Ba is wide enough to take in part of the neighbours' states, so its weight at the Fermi level can be too high.", "These states are calculated without spin–orbit coupling, which would split Ba 5p and In 5p."], "values": {"filled_shells": {"Ba 5p": {"electrons_per_atom": 5.9, "centre_eV": -14.18, "lower_mark_eV": -14.4, "upper_mark_eV": -13.9}, "In 5s": {"electrons_per_atom": 1.3, "centre_eV": -5.19, "lower_mark_eV": -8.2, "upper_mark_eV": -1.5}, "In 5p": {"electrons_per_atom": 2.2, "centre_eV": -2.69, "lower_mark_eV": -7.5, "upper_mark_eV": -0.6}, "Al 3p": {"electrons_per_atom": 2.3, "centre_eV": -3.14, "lower_mark_eV": -7.6, "upper_mark_eV": -0.7}}, "states_at_the_fermi_level_per_eV_per_atom": 0.32, "mean_states_per_eV_per_atom_in_ranges_from_the_fermi_level": {"−1.5 to 0 eV": 0.42, "−0.3 to 0 eV": 0.31, "0 to 0.3 eV": 0.33, "0 to 1.5 eV": 0.53}, "shares_at_the_fermi_level_percent": {"In 5p": 38, "Ba 5d": 29, "Al 3p": 15, "In 5s": 10, "the rest": 8}, "states_at_the_fermi_level_per_eV_per_atom_of_its_element": {"Ba 5d": 0.37, "In 5s": 0.062, "In 5p": 0.24, "Al 3p": 0.19}}, "structure": {"cell": {"a": 4.572, "b": 13.208, "c": 7.855}, "sites": [["Ba", "4c", 0, 0.0597, 0.25], ["In", "8f", 0, 0.3472, 0.0554], ["Al", "4c", 0, 0.7796, 0.25]], "relaxed_in": "r²SCAN", "starting_structure": "a calculated one from the Alexandria database"}, "ground_state": {"method": "r²SCAN", "program": "our DFT code", "energy_above_hull_meV_per_atom": 99, "magnetic_order": "none"}, "notes_on_the_results": {"notes": ["Within 1.5 eV of the Fermi level the density of states, per eV and atom and averaged over about 0.1 eV, is highest (0.71) at +1.10 eV. Within 1.5 eV of the Fermi level it is lowest (0.30) at −0.25 eV."]}, "run_times": {"this_property": ["Our DFT code, r²SCAN single point with density of states, 2 runs (8 atoms, 320 k-points, 2,025-point k-mesh for the density of states): 43 to 51 s each on 16 vCPUs (Intel Xeon).", "Of these, the runs added for the analysis of the shells (methods run: r²SCAN) used 14 vCPU-minutes.", "Of these, the runs added for the analysis of the Fermi level (methods run: r²SCAN) used 11 vCPU-minutes.", "A calculation may also rest on runs that weren't added for it."]}}